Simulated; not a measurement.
{"formula": "Sc10Si3Sb3", "space_group": "P-62m", "property": "relaxed structure and formation energy", "method": {"name": "r²SCAN", "program": "dft", "known_error": "On alloys and other crystals with few anions or none in our tests, it missed measured formation enthalpies by 0.05 eV per atom and volumes by 1.5% on average. Its competing phases and elements may have used any of our builds. Put on one zero, their energies agreed within 0.13 meV per atom in nine of ten, but about one magnetic run in fifty ended in another state."}, "notes": ["A learned potential took the relaxation's first steps, and DFT finished it. No distortion of lower symmetry was looked for, except any that an order of spins or orbitals brings, so the crystal may be unstable against one.", "The values with spin–orbit coupling rest on a further run, with no atom moved. All the others leave it out.", "The hull is built from a list of measured and predicted phases of these elements, in the same method. Most of those were relaxed by a learned potential and then loosely by DFT, which in a few left the potential's cell as it was.", "In our tests the cohesive energies of 22 transition metals missed by 0.4 eV per atom on average, and a compound carries its elements' errors in proportion.", "The states at the Fermi level are averaged over about 0.1 eV.", "A label such as Sc1 counts that element's sites, in the structure's order.", "The formation energy is relative to hcp Sc (ferromagnetic in r²SCAN, unlike the real metal; the moments lower that metal by about 40 meV per Sc atom), diamond Si and rhombohedral Sb.", "Our list of phases has no other structure of this formula, so none was compared."], "structure": {"cell": {"a": 8.153, "c": 5.9}, "sites": [["Sc", "3f", 0.2444, 0, 0], ["Sc", "3g", 0.759, 0, 0.5], ["Sc", "4h", "1/3", "2/3", 0.237], ["Si", "3f", 0.6129, 0, 0], ["Sb", "3g", 0.3952, 0, 0.5]], "relaxed_in": "r²SCAN", "before_relaxation": {"source": "a calculated one, made by putting other elements into a structure from the Materials Project or the Crystallography Open Database and relaxing it with the learned potential PET-OMat", "space_group": "P-62m", "cell": {"a": 8.156, "c": 5.908}, "sites": [["Sc", "3f", 0.2431, 0, 0], ["Sc", "3g", 0.7601, 0, 0.5], ["Sc", "4h", "1/3", "2/3", 0.2372], ["Si", "3f", 0.6113, 0, 0], ["Sb", "3g", 0.3964, 0, 0.5]]}}, "values": {"formation_energy_eV_per_atom": -0.868, "energy_above_hull_meV_per_atom": 24, "cohesive_energy_eV_per_atom": 4.74, "band_gap_eV": 0.0, "states_at_fermi_level_per_eV_per_atom": 0.67, "unenhanced_sommerfeld_coefficient_mJ_per_K2_per_mol_of_atoms": 1.58, "density_g_per_cm3": 4.4, "volume_Å3_per_atom": 21.23, "magnetic_order": "none", "formation_energy_with_spin_orbit_eV_per_atom": -0.867, "band_gap_with_spin_orbit_eV": 0.0, "states_at_fermi_level_with_spin_orbit_per_eV_per_atom": 0.67, "dimensions_of_bonding": 3, "is_polar": false, "nearest_neighbours_Å": {"Sc–Si": 2.76, "Sc–Sc": 2.8, "Sc–Sb": 2.81}, "neighbours": {"Sc1": "3 Si (2 at 2.76 and 1 at 3.00 Å), 2 Sb at 3.20 Å and 10 Sc (4 at 3.44, 2 at 3.45 and 4 at 3.55 Å)", "Sc2": "3 Sb (2 at 2.81 and 1 at 2.97 Å), 2 Si at 3.18 Å and 10 Sc (2 at 3.40, 4 at 3.52 and 4 at 3.55 Å)", "Sc3": "8 Sc at 2.80 to 3.52 Å, 3 Si at 2.89 Å and 3 Sb at 2.95 Å", "Si": "9 Sc at 2.76 to 3.18 Å", "Sb": "9 Sc at 2.81 to 3.20 Å"}, "shortest_distances_of_other_pairs_Å": {"Si–Sb": 3.44}, "lowest_mixture_of_other_formulas": [{"formula": "Sc5Sb3", "space_group": "Pnma", "share_of_atoms": 0.5, "formation_energy_eV_per_atom": -0.973, "structure_is_from": "the Materials Project"}, {"formula": "Sc5Si3", "space_group": "P6_3/mcm", "share_of_atoms": 0.5, "formation_energy_eV_per_atom": -0.81, "structure_is_from": "the Materials Project"}], "energy_above_that_mixture_meV_per_atom": 24}, "notes_on_the_results": {"notes": ["No lower state came from starting with parallel or opposed spins."]}, "run_times": {"relaxation_and_ground_state": ["The learned potential PET-MAD, first guess at the structure, which DFT may not use (16 atoms): 12 s on 4 vCPUs (Intel Xeon).", "r²SCAN single point, 9 runs (16 atoms): from 18 s (150 k-points, light settings) to 60 s (150 k-points, spin-polarised, light settings) on 4 vCPUs, summing to 7.1 min.", "r²SCAN single point, 3 runs (16 atoms, 150 k-points, spin-polarised, light settings): 21 to 32 s each on 16 vCPUs (AMD EPYC), summing to 81 s.", "r²SCAN relaxation (16 atoms, 175 k-points, 5 steps): 12 s on 16 vCPUs (AMD EPYC).", "r²SCAN single point with band energies (16 atoms, 175 k-points, bands at 78 k-points): 17 s on 16 vCPUs (AMD EPYC).", "r²SCAN single point with density of states (16 atoms, 80 k-points, 640-point k-mesh for the density of states): 13 s on 16 vCPUs (AMD EPYC).", "r²SCAN+SOC single point with density of states (16 atoms, 80 k-points, 640-point k-mesh for the density of states): 48 s on 16 vCPUs (AMD EPYC).", "Together these used 75 vCPU-minutes."]}}